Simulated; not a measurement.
{"formula": "CoGa3", "space_group": "P4_2/mnm", "property": "Raman spectrum", "method": {"name": "harmonic modes at Γ, from force constants by perturbation theory in r²SCAN", "program": "The DFT code, with our own scripts for the modes and their symmetries", "known_error": "In our tests on 8 metals, half of 23 measured Raman lines were met within 2.1%, but three were 13 to 15% off."}, "notes": ["The lines' areas aren't calculated.", "The k-points can move a metal's low modes far: in our tests a denser mesh raised one by half in one metal, and made a large imaginary one real in another."], "caution": "Some of these results are doubtful; see the notes after them.", "values": {"lines_allowed_by_symmetry": 12, "strongest_line_cm-1": null, "strongest_line_percent_of_area": null, "strongest_line_efficiency_1e-9_per_cm_per_sr": null, "total_efficiency_1e-9_per_cm_per_sr": null, "lines": [{"frequency_cm-1": 54, "symmetry": "Eg", "kinetic_energy_and_motion": "Ga 99%"}, {"frequency_cm-1": 109, "symmetry": "A1g", "kinetic_energy_and_motion": "Ga 100%"}, {"frequency_cm-1": 113, "symmetry": "B2g", "kinetic_energy_and_motion": "Ga 99%"}, {"frequency_cm-1": 121, "symmetry": "Eg", "kinetic_energy_and_motion": "Ga 84%, Co 16%"}, {"frequency_cm-1": 123, "symmetry": "B1g", "kinetic_energy_and_motion": "Ga 98%"}, {"frequency_cm-1": 158, "symmetry": "Eg", "kinetic_energy_and_motion": "Ga 68%, Co 32%"}, {"frequency_cm-1": 165, "symmetry": "A1g", "kinetic_energy_and_motion": "Ga 61%, Co 39%"}, {"frequency_cm-1": 246, "symmetry": "B1g", "kinetic_energy_and_motion": "Co 98%"}, {"frequency_cm-1": 253, "symmetry": "Eg", "kinetic_energy_and_motion": "Co 51%, Ga 49%"}, {"frequency_cm-1": 256, "symmetry": "B2g", "kinetic_energy_and_motion": "Ga 98%"}, {"frequency_cm-1": 259, "symmetry": "B2g", "kinetic_energy_and_motion": "Co 97%"}, {"frequency_cm-1": 320, "symmetry": "A1g", "kinetic_energy_and_motion": "Co 61%, Ga 39%"}], "optical_modes_by_where_symmetry_allows_them": {"Raman": "3A1g + 2B1g + 3B2g + 4Eg", "infrared": "3A2u + 8Eu", "neither Raman nor infrared": "2A1u + 2A2g + 4B1u + 2B2u"}}, "structure": {"cell": {"a": 6.179, "c": 6.404}, "sites": [["Co", "4f", 0.1561, 0.1561, 0], ["Ga", "4c", 0, 0.5, 0], ["Ga", "8j", 0.3481, 0.3481, 0.2578]], "relaxed_in": "r²SCAN", "starting_structure": "a measured one from the Crystallography Open Database"}, "ground_state": {"method": "r²SCAN", "program": "dft", "energy_above_hull_meV_per_atom": 0, "magnetic_order": "none"}, "notes_on_the_results": {"notes": ["In r²SCAN the crystal has no gap, so any laser would be in resonance.", "A separate calculation of its harmonic spectrum, by frozen waves, found no imaginary mode at its own wavevectors."]}, "run_times": {"this_property": ["r²SCAN DFPT Γ-point phonons with their ground state (16 atoms, 360 k-points): 30 min on 16 vCPUs (AMD EPYC)."]}}